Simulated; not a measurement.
{"formula": "BaIrSb2", "space_group": "Cmcm", "property": "electric field gradients and quadrupole couplings", "method": {"name": "r²SCAN+rVV10", "program": "dft", "known_error": "These runs use's own PAW data, which differ from the ground state's."}, "notes": ["The gradients are for atoms at rest. Vzz is the tensor's principal value of largest size. A coupling is the size of eQVzz/h, for the isotope's tabulated quadrupole moment Q (Stone, IAEA, INDC(NDS)-0833, 2021). A site's number counts its element's sites in the structure's order.", "Spin–orbit coupling is left out, which can move the gradients at and beside Ir and Sb. In our tests it moved some heavy elements' by next to nothing, and Bi's in Bi₂Se₃ by over half."], "caution": "Some of these results are doubtful; see the notes after them.", "structure": {"cell": {"a": 4.841, "b": 18.504, "c": 4.83}, "sites": [["Ba", "4c", 0, 0.1071, 0.25], ["Ir", "4c", 0, 0.3112, 0.25], ["Sb", "4c", 0, 0.4516, 0.25], ["Sb", "4c", 0, 0.7503, 0.25]], "relaxed_in": "r²SCAN+rVV10", "starting_structure": "a calculated one from the Open Quantum Materials Database"}, "values": {"sites": {"Ba": {"Vzz_1e21_V_per_m2": -1.74, "asymmetry": 0.97, "isotope": "137Ba", "quadrupole_coupling_size_MHz": 9.91, "highest_NQR_line_MHz": 5.68}, "Ir": {"Vzz_1e21_V_per_m2": -6.56, "asymmetry": 0.59, "Vzz_axis": "along b (towards a neighbouring Sb)", "isotope": "191Ir", "quadrupole_coupling_size_MHz": 129, "highest_NQR_line_MHz": 68.4}, "Sb1": {"Vzz_1e21_V_per_m2": 27.8, "asymmetry": 0.94, "isotope": "121Sb", "quadrupole_coupling_size_MHz": 365, "highest_NQR_line_MHz": 97.4}, "Sb2": {"Vzz_1e21_V_per_m2": -13.3, "asymmetry": 0.11, "isotope": "121Sb", "quadrupole_coupling_size_MHz": 175, "highest_NQR_line_MHz": 52.4}}}, "ground_state": {"method": "r²SCAN+rVV10", "program": "dft", "energy_above_hull_meV_per_atom": 0, "magnetic_order": "none"}, "notes_on_the_results": {"notes": ["By Löwdin's projections in the DFT code, Ir's d orbitals hold 8.22 electrons, and dxy + dx²−y² − (dxz + dyz)/2 − dz² is −0.16, with z along the axis of Vzz. These counts move charge from anions to cations, so they compare only between sites with like neighbours, and to about 0.03 electron. A positive imbalance makes Vzz more positive, but uneven p orbitals, which aren't counted, often outweigh it.", "The gradient at Ir is less sure than the known error says.", "At Ba, Sb1 and Sb2, a coarser mesh of k-points may change the gradient by up to a quarter, or by 0.04 × 10²¹ V/m² where it is small.", "Where the asymmetry is near 1, Vzz's sign and axis say little."]}, "run_times": {"this_property": ["r²SCAN+rVV10 single point with electric field gradients (8 atoms, 1,728 k-points): 2.8 min on 4 vCPUs (Intel Xeon).", "r²SCAN+rVV10 single point with electric field gradients on a coarser k-mesh as a check (8 atoms, 896 k-points): 41 s on 4 vCPUs (Intel Xeon).", "r²SCAN+rVV10 single point (8 atoms, 400 k-points): 31 s on 4 vCPUs (AMD EPYC).", "Together these used 16 vCPU-minutes."]}}